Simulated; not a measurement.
{"formula": "CuP2TeO8", "space_group": "P2_1/m", "property": "relaxed structure and formation energy", "method": {"name": "r²SCAN+U (U = 3 eV on Cu)", "program": "dft", "known_error": "On oxides, oxysalts and halides of mono- and divalent Cu in our tests, each left out of the fit of its elements' energies, it missed measured formation enthalpies by 0.02 eV per atom on average. Its competing phases and elements may have used any of our builds. Put on one zero, their energies agreed within 0.13 meV per atom in nine of ten, but about one magnetic run in fifty ended in another state."}, "notes": ["The values with spin–orbit coupling rest on a further run, with no atom moved and the spins started along c. All the others leave it out.", "The hull is built from a list of measured and predicted phases of these elements, in the same method. Most of those were relaxed by a learned potential and then loosely by DFT, which in a few left the potential's cell as it was.", "The energies of the metals with a U, and of O₂, F₂ and Cl₂, each have a shift that is fitted to measured formation enthalpies.", "A label such as P1 counts that element's sites, in the structure's order.", "Its gap is called direct or indirect in the zone of the magnetic cell, which is twice as large as the crystal's primitive cell and folds its bands.", "In our tests on ten oxides and oxychlorides of divalent Cu, the gap in r²SCAN with a U missed measured ones by 0.4 eV on average, and was from 1.0 too narrow to 0.4 too wide.", "r²SCAN+U can choose the wrong magnetic order, or give one to a crystal that really has none."], "caution": "Some of these results are doubtful; see the notes after them.", "structure": {"cell": {"a": 4.942, "b": 6.392, "c": 9.805, "beta": 102.4}, "sites": [["Cu", "2e", 0.2133, 0.25, 0.1966], ["P", "2e", 0.7402, 0.25, 0.4022], ["P", "2e", 0.8562, 0.25, 0.884], ["Te", "2e", 0.2651, 0.25, 0.6702], ["O", "2e", 0.1552, 0.25, 0.8441], ["O", "2e", 0.4283, 0.25, 0.3869], ["O", "2e", 0.8658, 0.25, 0.5616], ["O", "2e", 0.9181, 0.25, 0.0407], ["O", "4f", 0.3094, 0.5586, 0.1826], ["O", "4f", 0.1517, 0.5631, 0.6689]], "relaxed_in": "r²SCAN+U (U = 3 eV on Cu)", "before_relaxation": {"source": "a calculated one from the Materials Project", "space_group": "P2_1/m", "cell": {"a": 4.945, "b": 6.519, "c": 9.919, "beta": 95.86}, "sites": [["Cu", "2e", 0.0855, 0.25, 0.2175], ["P", "2e", 0.6053, 0.25, 0.4008], ["P", "2e", 0.9201, 0.25, 0.9112], ["Te", "2e", 0.4553, 0.25, 0.7136], ["O", "2e", 0.2252, 0.25, 0.9008], ["O", "2e", 0.2924, 0.25, 0.3874], ["O", "2e", 0.7023, 0.25, 0.5573], ["O", "2e", 0.8493, 0.25, 0.0568], ["O", "4f", 0.2375, 0.5677, 0.1736], ["O", "4f", 0.2732, 0.5606, 0.6661]]}}, "values": {"formation_energy_eV_per_atom": -1.86, "energy_above_hull_meV_per_atom": 24, "band_gap_eV": 2.49, "gap_is_direct": false, "least_direct_gap_eV": 2.52, "density_g_per_cm3": 4.18, "volume_Å3_per_atom": 12.61, "magnetic_order": "antiferromagnetic", "kind_of_order_is_decided_in_this_method": true, "net_moment_μB_per_formula_unit": 0.0, "formation_energy_with_spin_orbit_eV_per_atom": -1.855, "band_gap_with_spin_orbit_eV": 2.49, "dimensions_of_bonding": 3, "is_polar": false, "nearest_neighbours_Å": {"P–O": 1.5, "Cu–O": 1.87, "Te–O": 1.9}, "neighbours": {"Cu": "4 O (1 at 1.87, 1 at 1.94 and 2 at 2.04 Å) [CuO₄, with angles of 89, 96, 150 and 163°; 2 more O at 2.73 Å]", "P1 and P2": "4 O at 1.50 to 1.61 Å", "Te": "4 O (1 at 1.90, 1 at 2.03 and 2 at 2.08 Å)", "O1, O3 and O6": "1 P at 1.54 to 1.61 Å and 1 Te at 1.90 to 2.08 Å (P–O–Te 129 to 132°)", "O2, O4 and O5": "1 P at 1.50 to 1.54 Å and 1 Cu at 1.87 to 2.04 Å (P–O–Cu 116 to 142°)"}, "lowest_mixture_of_other_formulas": [{"formula": "P2Te2O9", "space_group": "Cc", "share_of_atoms": 0.542, "formation_energy_eV_per_atom": -1.856, "structure_is_from": "the Materials Project"}, {"formula": "Cu2P2O7", "space_group": "C2/c", "share_of_atoms": 0.458, "formation_energy_eV_per_atom": -1.918, "structure_is_from": "the Materials Project"}], "energy_above_that_mixture_meV_per_atom": 24}, "notes_on_the_results": {"notes": ["DFT reaches this structure both by itself and after a learned potential has taken the relaxation's first steps. No distortion of lower symmetry was looked for, except any that an order of spins or orbitals brings, so the crystal may be unstable against one.", "The crystal's relaxation moved far from the starting structure.", "Through its 4 O, Cu shares corners with 4 P. Through its 4 O, P1 shares corners with 1 Cu and 3 Te. Through its 4 O, P2 shares corners with 3 Cu and 1 Te. Through its 4 O, Te shares corners with 4 P.", "The formation energy is relative to Cu's fitted energy, black P (measured enthalpies usually start from red P or else from white P, which lies higher), trigonal Te and O₂'s fitted energy.", "Occupations of the d shells' natural orbitals, out of 1 for each spin, with U = 3 eV on Cu: Cu, majority 1.00, 0.99 × 4 and minority 1.00 × 2, 0.99 × 2, 0.28.", "The electrons with a U may settle in several states, and this is the lowest that a search found in this cell."]}, "run_times": {"relaxation_and_ground_state": ["The learned potential PET-MAD, first guess at the structure, which DFT may not use (24 atoms): 20 s on 4 vCPUs (AMD EPYC).", "r²SCAN+U single point, 6 runs (24 atoms): from 14 s (36 k-points, light settings) to 29 s (30 k-points, spin-polarised) on 4 vCPUs (AMD EPYC), summing to 2.5 min.", "r²SCAN+U single point, 24 runs (spin-polarised): from 11 s (24 atoms, 36 k-points, light settings) to 58 s (48 atoms, 72 k-points) on 16 vCPUs (AMD EPYC), summing to 8.1 min.", "r²SCAN+U search for the lowest filling of the orbitals, 2 runs (24 atoms, 12 k-points, spin-polarised, light settings): 82 to 89 s each on 4 vCPUs (AMD EPYC).", "r²SCAN+U search for the lowest filling of the orbitals (48 atoms, 6 k-points, spin-polarised, light settings): 14 s on 16 vCPUs (AMD EPYC).", "r²SCAN+U relaxation, 4 runs (24 atoms, spin-polarised): from 10 s (24 k-points, 2 steps) to 49 s (24 k-points, 14 steps) on 16 vCPUs (AMD EPYC), summing to 1.7 min.", "r²SCAN+U single point with band energies, 4 runs (48 atoms, spin-polarised): from 30 s (12 k-points, bands at 15 k-points) to 2.7 min (72 k-points, bands at 86 k-points) on 16 vCPUs (AMD EPYC), summing to 7.9 min.", "r²SCAN+U+SOC single point with band energies (48 atoms, 12 k-points, bands at 15 k-points): 10 min on 16 vCPUs (AMD EPYC).", "Together these used 7.9 vCPU-hours."]}}